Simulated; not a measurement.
{"formula": "Ni2IrPt2", "space_group": "R-3m", "property": "plasma frequency and Fermi velocity", "method": {"name": "r²SCAN", "program": "The DFT code and BoltzTraP2 26.3.1", "known_error": "In our tests on 28 metals, its plasma frequencies missed the measured ones by 13% in the median and were mostly too high, most of all in the magnets Fe and FeSn, at 1.7 and 2.6 times the measured."}, "notes": ["BoltzTraP2 interpolated the bands from 299 irreducible k-points. The sums over the Fermi surface are at 300 K, without spin–orbit coupling. The plasma frequency is Drude's, unscreened. All electrons are taken to have one mean free path λ, which isn't calculated. Correlations that make electrons heavier are left out.", "These are the figures of the magnetic order that is given, and can change much with that order.", "The remaining notes are on the crystal's structure and ground state.", "r²SCAN can give a metal moments that are too large, or that the real one lacks, and can choose the wrong order."], "structure": {"cell": {"a": 2.69, "c": 32.372}, "sites": [["Ni", "6c", 0, 0, 0.397], ["Ir", "3a", 0, 0, 0], ["Pt", "6c", 0, 0, 0.1291]], "relaxed_in": "r²SCAN", "starting_structure": "a calculated one from the Alexandria database"}, "values": {"plasma_frequency_eV": 6.22, "rms_fermi_velocity_1e5_m_per_s": 3.94, "resistivity_times_mean_free_path_1e-16_ohm_m2": 6.39, "lowest_plasma_frequency_eV": 3.51, "highest_plasma_frequency_eV": 7.2, "resistivity_times_mean_free_path_along_best_axis_1e-16_ohm_m2": 4.83, "resistivity_times_mean_free_path_along_worst_axis_1e-16_ohm_m2": 17.8, "spin_polarisation_of_current_percent": 26}, "ground_state": {"method": "r²SCAN", "program": "dft", "energy_above_hull_meV_per_atom": 104, "magnetic_order": "ferromagnetic"}, "notes_on_the_results": {"notes": ["The plasma frequency is 7.20 eV in the ab plane and 3.51 along c, with a root mean square of 6.22.", "The resistivity times λ is 4.83 × 10⁻¹⁶ Ω m² in the ab plane and 17.8 along c, with a harmonic mean of 6.39.", "The mean plasma frequency is 4.94 eV for the majority spin and 3.78 eV for the minority spin, which add in squares. In these sums the two spins have 0.22 and 1.07 states per eV and atom, with root-mean-square velocities of 7.49 and 2.64 × 10⁵ m/s. With one relaxation time, the current's spin polarisation is 26%, in favour of the majority spin."]}, "run_times": {"this_property": ["r²SCAN single point with band energies, 3 runs (5 atoms, 1,600 k-points, spin-polarised): from 13 s (bands at 320 k-points) to 26 s (bands at 299 k-points) on 16 vCPUs, summing to 53 s.", "BoltzTraP2, band interpolation and Boltzmann transport, 2 runs (5 atoms, 21 bands): 38 s (132 irreducible k-points) and 39 s (299 irreducible k-points) on 4 vCPUs (AMD EPYC).", "Together these used 19 vCPU-minutes."]}}